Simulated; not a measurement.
{"material": "amorphous SiO₂/largely crystalline HfO₂ with an oxide layer of 50% Ga and 50% Po", "family": "dipole layers between amorphous silica and largely crystalline hafnia", "design": {"dopant": "Ga", "codopant": "Po", "share": 50}, "added_cations_1e14_per_cm2": {"Ga": 3.63, "Po": 3.63}, "method": "Learned potentials made this structure. NEP89 quenched the two films, and PET-MAD relaxed them, and then, with every mass set to 25 u, melted the middle of the stack at 5000 K, held it at 3200 K for 4.5 ps, cooled it to 1400 K in 9 ps and then to 100 K, and relaxed it. r²SCAN at 500 eV (PAW, Γ point, dipole correction) then relaxed it for up to 12 steps, towards 0.12 eV/Å. Atoms tagged 0 stayed where the potentials put them, and those tagged 2 moved as one body. The undoped stacks' and crystalline oxides' values were calculated beforehand in the DFT code, with the same PAW files. A threshold shift is the vacuum step of a blank, which is the same stack with a layer of HfO₂, less this stack's.", "check_against_measurements": "This method missed its check: for six elements, differences between mean shifts were 0.32 V off, where 0.25 was allowed and predicting no change gives 0.44. That supports a large change's direction, and not its size. The other quantities are unchecked. No measured shift was compared for Ga. No measured shift was compared for Po.", "limits": "There is no silicon channel, gate metal or fixed charge, and the layer was put at the interface by hand. The potentials have no explicit long-range electrostatics. PET-MAD's energies favour large dipoles more than r²SCAN's do, so it probably exaggerates differences between layers. The slab's free faces can set its gap. The melt's height is fixed by an assumed volume for each oxide, which the added thickness mostly repeats.", "note": "This is one small glass. Its step scatters from glass to glass by 0.6 to 1.2 V, depending on the layer, so only the mean of many is a prediction. A state's shares are as the DFT code divides it among the atoms, and another division would give other shares.", "zero_of_the_shifts": "The blank only adds HfO₂ to HfO₂, which should shift nothing, yet its vacuum step lies 0.26 ± 0.05 V from that of the stack with no layer, for an unknown cause. So the zero of these shifts is unsure by about that much, and those from the blank were mostly more negative than the measured ones.", "threshold_shift_of_all_cells_V": {"mean": -0.516, "standard_error": 0.066, "cells": 127, "mean_from_the_stack_with_no_layer": -0.252}, "r2SCAN": {"vacuum_step_hafnia_less_silica_eV": -0.803, "slab_gap_eV": 2.863, "highest_filled_state_shares": {"O": 0.94, "Si": 0.0, "Hf": 0.05, "Ga": 0.0, "Po": 0.0}, "lowest_empty_state_shares": {"O": 0.46, "Si": 0.0, "Hf": 0.02, "Ga": 0.05, "Po": 0.46}, "threshold_shift_V": -0.204, "largest_force_left_eV_per_angstrom": 0.493, "dopants": {"Ga": {"effective_coordination_number": 3.96, "oxygen_bond_angstrom": 1.85, "share_of_its_oxygens_on_Si": 0.43, "share_of_its_oxygens_on_Hf": 0.29}, "Po": {"effective_coordination_number": 3.7, "oxygen_bond_angstrom": 2.092, "share_of_its_oxygens_on_Si": 0.5, "share_of_its_oxygens_on_Hf": 0.25}}, "Si_O_Si_bridges": 38, "oxygens_on_one_Si": 20, "O_O_bonds": 0}, "structure_from_the_learned_potentials": {"cell_angstrom": [10.5, 10.5, 29.0], "elements": "O Si O Si O O O O O O Si O Si O O O O Si O Si O O O Si O O Si O O O O Si Si Si O O Si O Si O O O O O O O Si Si Si O Si O Si Si O Si O O O O Si O Si Si O O O O O O Si O O Hf O O Hf Hf Hf Hf O Hf O O Hf O Hf Hf Hf Hf O Hf O O O Hf O O Hf Hf O O O O O O O O O O O Hf Hf O O O O O Hf O Hf Hf O Hf Hf O O O Hf O O O O O O O Hf O O O O O O O Ga Po O O Ga Po Ga Po Po O O O O O O O O O Ga O O O", "tags": "0111001110100100101001000110011000001110001100011101000001111011111110112112122221121222211112211221122221221212112122212112111222211211111212111111111111111111111111", "positions_angstrom": [[3.092, 1.121, 7.521], [8.282, 5.359, 15.159], [5.297, 5.821, 9.788], [7.167, 8.752, 11.078], [2.183, 6.984, 5.729], [3.866, 6.94, 7.77], [1.755, 2.246, 9.528], [2.18, 8.423, 11.154], [1.958, 0.74, 11.752], [9.058, 6.115, 8.439], [2.941, 9.896, 11.426], [5.565, 9.463, 7.362], [1.804, 0.98, 8.486], [0.273, 6.732, 10.524], [3.583, 2.873, 5.707], [0.832, 9.074, 6.368], [9.127, 0.971, 9.716], [8.568, 6.41, 6.928], [1.703, 10.15, 9.402], [7.041, 9.083, 7.924], [3.903, 4.361, 8.004], [9.41, 6.632, 15.465], [1.005, 6.893, 8.041], [4.42, 4.039, 6.489], [9.868, 6.897, 6.039], [6.532, 7.367, 11.576], [5.633, 0.706, 10.726], [9.535, 0.22, 5.36], [8.294, 2.97, 7.989], [1.846, 10.419, 14.857], [3.586, 9.556, 12.896], [8.001, 0.454, 5.893], [0.483, 0.132, 6.095], [3.167, 1.306, 5.916], [6.786, 10.088, 5.155], [8.024, 4.979, 6.306], [1.828, 6.79, 11.055], [7.781, 3.113, 10.442], [6.812, 3.161, 11.73], [7.524, 7.674, 7.17], [7.779, 2.079, 5.714], [0.487, 0.898, 7.541], [6.999, 8.82, 9.481], [7.7, 2.636, 12.956], [7.997, 10.326, 7.422], [5.934, 3.531, 6.696], [3.774, 6.914, 6.126], [7.935, 1.999, 9.284], [1.703, 2.303, 11.148], [9.752, 8.612, 8.996], [7.532, 3.424, 6.638], [4.343, 6.182, 12.297], [3.947, 5.738, 8.877], [5.308, 9.598, 5.765], [4.627, 8.132, 5.414], [0.841, 7.464, 6.517], [4.285, 0.281, 5.348], [6.489, 1.159, 9.385], [4.162, 0.036, 10.508], [1.457, 2.415, 14.502], [0.7, 1.011, 14.916], [4.343, 5.45, 5.662], [10.245, 7.038, 9.048], [5.639, 6.03, 11.383], [0.258, 2.796, 11.673], [1.736, 6.0, 12.455], [2.855, 3.238, 11.805], [2.742, 5.977, 9.963], [6.442, 10.11, 11.617], [1.712, 0.873, 5.283], [9.866, 10.263, 17.045], [6.387, 4.687, 11.905], [3.79, 3.148, 21.839], [6.712, 8.26, 18.243], [4.406, 1.434, 15.696], [8.991, 8.394, 23.793], [9.6, 2.805, 13.267], [10.288, 3.143, 23.421], [2.376, 8.395, 22.32], [5.04, 3.143, 23.423], [6.511, 10.143, 22.031], [6.746, 1.466, 18.58], [5.731, 10.25, 17.86], [9.04, 6.642, 21.835], [9.455, 10.003, 19.839], [8.99, 1.396, 23.793], [10.287, 6.642, 23.421], [10.289, 10.142, 23.422], [7.625, 1.393, 22.318], [1.471, 4.793, 18.5], [2.811, 8.425, 20.235], [4.182, 3.179, 19.702], [8.059, 3.052, 18.252], [9.04, 10.142, 21.836], [3.742, 8.396, 23.796], [6.827, 4.839, 18.355], [10.358, 8.296, 20.141], [3.741, 4.9, 23.797], [2.375, 4.896, 22.322], [4.084, 6.723, 19.727], [0.411, 10.026, 18.256], [0.932, 4.894, 23.843], [3.741, 1.396, 23.796], [8.991, 4.895, 23.794], [1.262, 6.645, 22.032], [7.969, 6.672, 18.343], [9.041, 3.144, 21.835], [6.184, 8.392, 23.841], [10.469, 1.36, 19.967], [6.513, 3.143, 22.032], [0.323, 3.142, 18.223], [5.039, 10.142, 23.422], [1.463, 1.443, 18.556], [7.804, 8.684, 19.981], [6.183, 1.393, 23.844], [3.803, 4.034, 14.231], [1.262, 3.144, 22.034], [1.262, 10.145, 22.033], [7.626, 4.893, 22.318], [7.906, 1.336, 20.206], [2.374, 1.395, 22.322], [9.46, 6.614, 19.709], [0.018, 4.884, 20.001], [7.625, 8.394, 22.318], [3.983, 10.084, 19.747], [2.7, 4.956, 20.153], [5.446, 6.614, 17.863], [3.79, 10.145, 21.838], [5.038, 6.643, 23.421], [6.511, 6.643, 22.031], [3.791, 6.646, 21.837], [7.95, 4.832, 20.138], [5.229, 8.425, 19.659], [0.933, 8.394, 23.845], [9.908, 0.973, 13.949], [5.194, 1.335, 19.924], [9.383, 3.134, 19.739], [5.231, 4.974, 19.814], [7.042, 8.475, 16.207], [0.933, 1.393, 23.845], [0.09, 1.128, 16.434], [6.183, 4.892, 23.843], [5.596, 3.105, 18.172], [9.836, 9.133, 15.912], [0.58, 6.647, 16.236], [8.229, 8.256, 14.678], [8.693, 8.844, 11.587], [1.971, 7.478, 15.239], [3.142, 4.876, 12.697], [3.501, 2.045, 13.979], [2.835, 8.96, 14.437], [3.628, 6.406, 16.207], [10.218, 9.916, 10.477], [4.126, 8.756, 15.762], [2.63, 1.321, 20.212], [0.184, 6.396, 17.995], [1.828, 5.196, 16.331], [2.885, 6.602, 18.079], [5.544, 2.108, 11.592], [7.401, 4.867, 16.372], [2.792, 3.11, 18.276], [9.294, 4.288, 14.503], [4.302, 10.377, 16.653], [8.469, 10.488, 17.882], [3.04, 0.09, 17.987], [7.417, 6.352, 14.174]]}, "structure_after_r2SCAN": {"cell_angstrom": [10.5, 10.5, 29.0], "elements": "O Si O Si O O O O O O Si O Si O O O O Si O Si O O O Si O O Si O O O O Si Si Si O O Si O Si O O O O O O O Si Si Si O Si O Si Si O Si O O O O Si O Si Si O O O O O O Si O O Hf O O Hf Hf Hf Hf O Hf O O Hf O Hf Hf Hf Hf O Hf O O O Hf O O Hf Hf O O O O O O O O O O O Hf Hf O O O O O Hf O Hf Hf O Hf Hf O O O Hf O O O O O O O Hf O O O O O O O Ga Po O O Ga Po Ga Po Po O O O O O O O O O Ga O O O", "tags": "0111001110100100101001000110011000001110001100011101000001111011111110112112122221121222211112211221122221221212112122212112111222211211111212111111111111111111111111", "positions_angstrom": [[3.092, 1.121, 7.521], [8.886, 5.546, 15.289], [5.324, 5.789, 9.758], [7.256, 8.739, 11.085], [2.183, 6.984, 5.729], [3.866, 6.94, 7.77], [1.823, 2.207, 9.57], [2.344, 8.467, 11.238], [2.083, 0.711, 11.792], [9.058, 6.115, 8.439], [3.116, 9.9, 11.589], [5.565, 9.463, 7.362], [1.804, 0.98, 8.486], [0.35, 6.879, 10.531], [3.583, 2.873, 5.707], [0.832, 9.074, 6.368], [9.182, 0.964, 9.695], [8.568, 6.41, 6.928], [1.662, 10.124, 9.345], [7.041, 9.083, 7.924], [3.903, 4.361, 8.004], [10.164, 6.674, 15.57], [1.005, 6.893, 8.041], [4.42, 4.039, 6.489], [9.868, 6.897, 6.039], [6.633, 7.331, 11.534], [5.737, 0.708, 10.788], [9.535, 0.22, 5.36], [8.294, 2.97, 7.989], [2.21, 10.636, 15.0], [3.822, 9.638, 13.025], [8.001, 0.454, 5.893], [0.483, 0.132, 6.095], [3.167, 1.306, 5.916], [6.786, 10.088, 5.155], [8.024, 4.979, 6.306], [1.911, 6.854, 11.079], [7.871, 3.105, 10.467], [6.941, 3.175, 11.78], [7.524, 7.674, 7.17], [7.779, 2.079, 5.714], [0.487, 0.898, 7.541], [7.025, 8.851, 9.488], [7.881, 2.704, 12.998], [7.997, 10.326, 7.422], [5.934, 3.531, 6.696], [3.774, 6.914, 6.126], [7.987, 2.002, 9.295], [1.82, 2.271, 11.193], [9.733, 8.62, 8.96], [7.532, 3.424, 6.638], [4.412, 6.212, 12.244], [3.947, 5.738, 8.877], [5.308, 9.598, 5.765], [4.627, 8.132, 5.414], [0.841, 7.464, 6.517], [4.285, 0.281, 5.348], [6.541, 1.173, 9.426], [4.259, 0.045, 10.576], [1.699, 2.57, 14.528], [0.998, 1.173, 15.014], [4.343, 5.45, 5.662], [10.25, 7.062, 9.048], [5.708, 6.018, 11.342], [0.35, 2.719, 11.706], [1.793, 6.033, 12.459], [2.935, 3.252, 11.838], [2.762, 6.005, 9.966], [6.542, 10.094, 11.656], [1.712, 0.873, 5.283], [10.575, 10.397, 17.283], [6.463, 4.692, 11.909], [4.666, 3.484, 22.091], [7.602, 8.659, 18.439], [4.774, 1.652, 15.695], [9.866, 8.73, 24.045], [9.785, 2.802, 13.342], [11.163, 3.479, 23.673], [3.252, 8.732, 22.572], [5.915, 3.48, 23.675], [7.387, 10.48, 22.283], [7.524, 1.809, 18.824], [6.559, 10.679, 17.894], [9.915, 6.979, 22.087], [10.32, 10.282, 20.107], [9.866, 1.732, 24.045], [11.163, 6.979, 23.673], [11.164, 10.479, 23.674], [8.5, 1.73, 22.57], [2.28, 5.111, 18.757], [3.685, 8.769, 20.481], [5.007, 3.554, 19.96], [8.862, 3.374, 18.482], [9.915, 10.478, 22.088], [4.617, 8.732, 24.048], [7.64, 5.168, 18.579], [11.251, 8.598, 20.299], [4.617, 5.236, 24.049], [3.251, 5.233, 22.574], [4.921, 7.102, 19.95], [1.219, 10.436, 18.42], [1.807, 5.23, 24.095], [4.617, 1.733, 24.048], [9.866, 5.231, 24.046], [2.138, 6.982, 22.284], [8.75, 7.008, 18.533], [9.917, 3.48, 22.087], [7.06, 8.729, 24.093], [11.309, 1.666, 20.246], [7.388, 3.479, 22.284], [1.131, 3.423, 18.449], [5.914, 10.479, 23.674], [2.295, 1.771, 18.857], [8.689, 8.899, 20.291], [7.059, 1.729, 24.096], [4.041, 4.128, 14.18], [2.137, 3.48, 22.286], [2.138, 10.482, 22.285], [8.501, 5.23, 22.57], [8.75, 1.658, 20.416], [3.25, 1.731, 22.574], [10.244, 6.94, 19.946], [0.843, 5.201, 20.246], [8.5, 8.73, 22.57], [4.803, 10.431, 20.01], [3.566, 5.306, 20.38], [6.195, 7.021, 18.044], [4.666, 10.481, 22.09], [5.914, 6.979, 23.673], [7.387, 6.979, 22.283], [4.666, 6.983, 22.089], [8.792, 5.168, 20.358], [6.092, 8.841, 19.806], [1.808, 8.73, 24.097], [10.197, 0.988, 14.052], [6.03, 1.663, 20.163], [10.201, 3.446, 19.979], [6.08, 5.351, 20.016], [7.765, 8.735, 16.328], [1.808, 1.729, 24.097], [0.362, 1.308, 16.502], [7.059, 5.229, 24.095], [6.388, 3.44, 18.416], [10.599, 9.138, 16.274], [1.294, 6.821, 16.452], [9.026, 8.397, 14.897], [8.783, 8.86, 11.577], [2.628, 7.662, 15.425], [3.217, 4.928, 12.712], [3.754, 2.176, 14.033], [3.294, 9.216, 14.703], [4.391, 6.826, 16.505], [10.274, 9.934, 10.42], [4.671, 9.098, 15.975], [3.479, 1.665, 20.473], [0.912, 6.648, 18.209], [2.656, 5.474, 16.645], [3.647, 7.015, 18.344], [5.69, 2.091, 11.693], [8.058, 5.138, 16.569], [3.61, 3.44, 18.552], [9.634, 4.354, 14.505], [5.021, 10.736, 16.83], [9.197, 10.443, 18.199], [3.859, 0.44, 18.25], [8.06, 6.633, 14.367]]}, "run_times": ["melt and quench of 2 cells with the learned potential PET-MAD, 64 runs (166 atoms): 2,006 to 6,921 s each on 4 vCPUs (AMD EPYC, Intel Xeon).", "r²SCAN relaxation, 128 runs (166 atoms): 451 to 1,874 s each on 16 vCPUs (AMD EPYC, Intel Xeon).", "HSE06 single point, 4 runs (166 atoms): 658 to 1,834 s each on 16 vCPUs (AMD EPYC, Intel Xeon)."]}